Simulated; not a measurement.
{"formula": "Ag3(SeO4)F", "space_group": "P-43m", "property": "Seebeck coefficient against doping and temperature", "of": {"carriers": "holes"}, "method": {"name": "Boltzmann equation at a constant relaxation time, on HSE06's bands with spin–orbit coupling, as our own script fitted them to its levels and r²SCAN's", "program": "The DFT code and BoltzTraP2 26.3.1", "known_error": "In our tests on 16 doped crystals with gaps under 1 eV in r²SCAN, it missed 66 measured coefficients by 20 μV/K in the median, and nine in ten by under 70."}, "notes": ["BoltzTraP2 interpolated the bands from 65 k-points that symmetry leaves distinct, and misses further points near the edges by about 2 meV.", "Each mass is that of one parabolic band with as many holes and the same conductivity or Seebeck coefficient.", "While one sign of carrier conducts, the coefficient depends on how the relaxation time changes with energy, and not on its length. The second set of values has scattering in proportion to the density of states, which in doped crystals missed measurements by more, nearly always falling short, and sometimes had the wrong sign.", "Doping only moves the Fermi level in the static crystal's bands, which is crude at 10²¹ per cm³. Phonon drag and polarons are left out, and whether the crystal can be so doped or so heated isn't calculated.", "The remaining notes are on the crystal's structure and ground state.", "r²SCAN puts Cu's and Ag's filled d levels too high, so such a compound's gap is typically 0.8 to 1.5 eV too narrow, and can close."], "caution": "Some of these results are doubtful; see the notes after them.", "values": {"net_doping_per_cm3": [1e+18, 1e+19, 1e+20, 1e+21], "seebeck_coefficient_microvolt_per_K": {"300 K": [656, 458, 264, 106], "600 K": [773, 575, 379, 200], "900 K": [844, 646, 448, 259]}, "seebeck_coefficient_with_scattering_by_density_of_states_microvolt_per_K": {"300 K": [595, 397, 205, 40], "600 K": [687, 489, 292, 108], "900 K": [752, 554, 356, 167]}, "conductivity_over_relaxation_time_1e18_per_ohm_m_s": {"300 K": [0.015, 0.15, 1.5, 12], "600 K": [0.011, 0.11, 1.1, 9.8], "900 K": [0.0084, 0.084, 0.83, 7.8]}, "fermi_level_below_the_valence_band_top_eV": {"300 K": [-0.13, -0.07, -0.01, 0.08], "600 K": [-0.34, -0.22, -0.09, 0.04], "900 K": [-0.57, -0.39, -0.21, -0.02]}, "conductivity_mass_in_electron_masses": {"300 K": [1.9, 1.9, 1.9, 2.3], "600 K": [2.5, 2.5, 2.6, 2.9], "900 K": [3.4, 3.4, 3.4, 3.6]}, "seebeck_mass_in_electron_masses": {"300 K": [3.5, 3.5, 3.5, 3.9], "600 K": [4.4, 4.4, 4.4, 4.8], "900 K": [5.0, 5.0, 5.1, 5.2]}, "highest_power_factor_over_relaxation_time_1e10_W_per_m_K2_s": {"300 K": 14, "600 K": 39, "900 K": 52}, "doping_at_that_power_factor_per_cm3": {"300 K": 6e+20, "600 K": 1e+21, "900 K": 1e+21}, "seebeck_coefficient_at_that_power_factor_microvolt_per_K": {"300 K": 137, "600 K": 200, "900 K": 259}, "gap_of_these_bands_eV": 1.97}, "structure": {"cell": {"a": 5.101}, "sites": [["Ag", "3c", 0, 0.5, 0.5], ["Se", "1a", 0, 0, 0], ["O", "4e", 0.1874, 0.1874, 0.1874], ["F", "1b", 0.5, 0.5, 0.5]], "relaxed_in": "r²SCAN", "starting_structure": "a calculated one, made by putting other elements into a structure from the Materials Project or the Crystallography Open Database and relaxing it with the learned potential PET-OMat"}, "ground_state": {"method": "r²SCAN", "program": "dft", "energy_above_hull_meV_per_atom": 18, "magnetic_order": "none"}, "notes_on_the_results": {"notes": ["The bands are r²SCAN's, corrected by a fit to HSE06's own levels at 38 k-points. Near the edges the fit misses a point that is left out of it by about 2 meV, on average.", "The bands have a gap of 1.97 eV, against a gap of 0.64 eV in r²SCAN with spin–orbit coupling.", "Within 0.3 eV of their top, the valence bands have maxima at M (3 valleys), at M (3 valleys, 0.17 eV lower) and at M (3 valleys, 0.22 eV lower). Valleys with a barrier of under 15 meV between them count as one.", "The highest power factor is sought among the dopings of 10¹⁷ to 10²¹ per cm³ that give the coefficient the carriers' own sign, and leave the Fermi level within 0.5 eV of the gap. At 600 and 900 K it is still rising at one of those limits."]}, "run_times": {"this_property": ["r²SCAN+SOC single point with band energies, 3 runs (9 atoms, 128 k-points): from 15 s (bands at 6 k-points) to 21 s (bands at 20 k-points) on 4 vCPUs (AMD EPYC), summing to 53 s.", "r²SCAN+SOC single point with band energies (9 atoms, 128 k-points, bands at 75 k-points): 17 s on 16 vCPUs (AMD EPYC).", "Gaussian-process model of a hybrid's correction to the bands, 3 runs: 1 s each on 4 vCPUs (AMD EPYC), summing to 3 s.", "HSE06+SOC single point with band energies, 2 runs (9 atoms, 32 k-points, light settings): 65 s (bands at 14 k-points) and 73 s (bands at 18 k-points) on 16 vCPUs (AMD EPYC).", "BoltzTraP2, band interpolation and Boltzmann transport (9 atoms, 22 bands, 65 irreducible k-points): 8 s on 4 vCPUs (AMD EPYC).", "BoltzTraP2, band interpolation and search for valleys (9 atoms, 22 bands, 65 irreducible k-points): 3 s on 4 vCPUs (AMD EPYC).", "Together these used 46 vCPU-minutes."]}}